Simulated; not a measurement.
{"formula": "CaPd2As2", "space_group": "P4/nmm", "property": "electric field gradients and quadrupole couplings", "method": {"name": "r²SCAN", "program": "dft", "known_error": "In our tests on 74 crystals, 83 quadrupole couplings of various elements lay typically 10% from the measured ones, and within 25% four times in five, though small ones can be far off."}, "notes": ["The gradients are for atoms at rest. Vzz is the tensor's principal value of largest size. A coupling is the size of eQVzz/h, for the isotope's tabulated quadrupole moment Q (Stone, IAEA, INDC(NDS)-0833, 2021). A site's number counts its element's sites in the structure's order."], "caution": "Some of these results are doubtful; see the notes after them.", "structure": {"origin_choice": 2, "cell": {"a": 4.339, "c": 10.145}, "sites": [["Ca", "2c", 0.25, 0.25, 0.2483], ["Pd", "2a", 0.75, 0.25, 0], ["Pd", "2c", 0.25, 0.25, 0.6265], ["As", "2b", 0.75, 0.25, 0.5], ["As", "2c", 0.25, 0.25, 0.8661]], "relaxed_in": "r²SCAN", "starting_structure": "a calculated one from the Alexandria database"}, "values": {"sites": {"Ca": {"Vzz_1e21_V_per_m2": 0.38, "asymmetry": 0.0, "isotope": "43Ca", "quadrupole_coupling_size_MHz": 0.37, "highest_NQR_line_MHz": 0.079}, "Pd1": {"Vzz_1e21_V_per_m2": null}, "Pd2": {"Vzz_1e21_V_per_m2": null}, "As1": {"Vzz_1e21_V_per_m2": -10.0, "asymmetry": 0.0, "Vzz_axis": "along c", "isotope": "75As", "quadrupole_coupling_size_MHz": 75.6, "highest_NQR_line_MHz": 37.8}, "As2": {"Vzz_1e21_V_per_m2": 0.86, "asymmetry": 0.0, "Vzz_axis": "along c (towards a neighbouring Pd)", "isotope": "75As", "quadrupole_coupling_size_MHz": 6.44, "highest_NQR_line_MHz": 3.22}}}, "ground_state": {"method": "r²SCAN", "program": "dft", "energy_above_hull_meV_per_atom": 35, "magnetic_order": "none"}, "notes_on_the_results": {"notes": ["In 10²¹ V/m², Vzz comes out as +1.08 (asymmetry 0.00) at Pd1 and −1.72 (asymmetry 0.00) at Pd2. That isn't given as a value, since it's what is left of large parts that cancel, on which our codes have disagreed.", "By Löwdin's projections, As1's p orbital along the axis of Vzz holds 1.33 electrons, and the two across it 1.12 each on average; As2's p orbital along the axis of Vzz holds 1.22 electrons, and the two across it 1.29 each on average. These counts move charge from anions to cations, so they compare only between sites with like neighbours, and to about 0.03 electron. In our tests such counts followed large changes of a gradient, but not always those of about 10%.", "At Ca, a coarser mesh of k-points may change the gradient by up to a quarter, or by 0.04 × 10²¹ V/m² where it is small.", "The remaining notes are on the crystal's structure and ground state.", "Another structure of this formula, one from the Materials Project in space group I4/mmm, lies 19 meV per atom below the crystal."]}, "run_times": {"this_property": ["r²SCAN single point with electric field gradients (10 atoms, 2,048 k-points): 31 s on 16 vCPUs (Intel Xeon).", "r²SCAN single point with electric field gradients (10 atoms, 968 k-points): 60 s on 4 vCPUs (Intel Xeon).", "r²SCAN single point (10 atoms, 486 k-points): 38 s on 4 vCPUs (Intel Xeon).", "Together these used 15 vCPU-minutes."]}}